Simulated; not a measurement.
{"formula": "La3YN4", "space_group": "Pm-3m", "property": "effective masses", "method": {"name": "r²SCAN without spin–orbit coupling or phonons, as the bare bands' conductivity masses, averaged over each edge's carriers at 300 K", "program": "The DFT code and BoltzTraP2 26.3.1"}, "notes": ["The distance to the next band is the least at one k-point, among the states within 0.1 eV of the edge."], "caution": "Some of these results are doubtful; see the notes after them.", "structure": {"cell": {"a": 5.217}, "sites": [["La", "3c", 0, 0.5, 0.5], ["Y", "1a", 0, 0, 0], ["N", "1b", 0.5, 0.5, 0.5], ["N", "3d", 0.5, 0, 0]], "relaxed_in": "r²SCAN", "starting_structure": "a calculated one from the Alexandria database"}, "values": {"electron_mass_mₑ": 0.23, "electron_density_of_states_mass_mₑ": 0.63, "effective_density_of_conduction_states_at_300_K_per_cm3": 1.3e+19, "conduction_bottom_at": "Γ", "distance_to_the_next_conduction_band_eV": 0.0, "hole_mass_mₑ": 0.62, "hole_density_of_states_mass_mₑ": 1.1, "effective_density_of_valence_states_at_300_K_per_cm3": 3.1e+19, "valence_top_at": "Γ", "distance_to_the_next_valence_band_eV": 0.0}, "ground_state": {"method": "r²SCAN", "program": "dft", "energy_above_hull_meV_per_atom": 74, "magnetic_order": "none"}, "notes_on_the_results": {"notes": ["Three bands meet at the conduction bottom, to within 5 meV.", "Three bands meet at the valence top, to within 5 meV.", "The gap of these bands, 0.12 eV, is well under HSE06's with spin–orbit coupling, 0.48, so a light band's mass is probably too light.", "The remaining notes are on the crystal's structure and ground state.", "In r²SCAN, a gap as narrow as this crystal's is often half the real one, or less."], "on_the_method": {"known_error": "These bands' gap is far from HSE06's, which our tests don't cover, and a light band's mass can then be off by a factor of two or more."}}, "run_times": {"this_property": ["r²SCAN single point with band energies, 4 runs (8 atoms, 256 k-points): from 6 s (bands at 129 k-points) to 12 s (bands at 138 k-points) on 4 vCPUs, summing to 36 s.", "r²SCAN single point with band energies, 2 runs (8 atoms, 256 k-points, bands at 320 k-points): 5 to 8 s each on 16 vCPUs (AMD EPYC).", "BoltzTraP2, band interpolation and Boltzmann transport (8 atoms, 9 bands, 356 irreducible k-points): 14 s on 4 vCPUs (AMD EPYC).", "Together these used 6.8 vCPU-minutes."]}}